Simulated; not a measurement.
{"material": "amorphous C₅₇H₄₃ at 1.752 g/cm³", "family": "covalent amorphous films", "design": {"base": "C", "second": "H", "second_percent": 43, "third": null, "third_percent": 0, "fourth": null, "fourth_percent": 0, "packing": 72}, "nominal_atomic_percent": {"C": 57.0, "H": 43.0}, "method": "One cell of this glass, which learned potentials quenched from the melt and DFT then relaxed. One cell's values scatter about the glass's. Springs hindered gas molecules from forming while it was hot, and where there is Si they also hinder any O from bonding to C or H. The density is an input. So fast a quench leaves far more dangling bonds than a real film has, and the composition may really crystallise or unmix. VASP then calculated the cells in r²SCAN+rVV10 at one k-point, without spin. A cell counts as relaxed if no force is over 0.15 eV/Å. A learned potential proposes how the ions follow a strain or a field, and directions in which it slides are pinned. That can leave one cell's modulus a fifth too high. The moduli are Voigt's averages, an upper bound. Neighbours are counted within 0.4 Å of the sum of their covalent radii but not across four-membered rings, and their means are over the atoms other than hydrogen. The mean bond length averages each kind of bond's median, and leaves out bonds to hydrogen. The formation energy is from the elements' crystals and molecules, whose runs had their own cutoff and k-meshes, with no correction. The electrons' responses are plain r²SCAN's. The spectrum is of independent electrons on a finer mesh, with the empty bands raised by HSE06's shift. The index is at 633 nm, from ε∞ in a finite field, with that spectrum's dispersion. A defect's absorption can pull a cell's index below √ε∞.", "check_against_measurements": {"summary": "Against measurements on deposited films, at their measured densities, this method's mean error, and its root-mean-square error in a change, were: Young's modulus 15% high and 31% (9 cases, and 4 with no value); index 31% high and 76% (10 cases, and 7 with no value); dielectric constant κ 4% low and 23% (13 cases, and 1 with no value). Over amorphous materials of all sorts, they were 1% high and 2% for 50 bond lengths, and 1% high and 13% for 53 coordination numbers. The index did no better than predicting no change. No formation energy or thermal conductivity was compared.", "properties": {"Young's modulus": {"bar": "missed, with an error in a change of 31%, against a bar of 22% and 143% for predicting no change", "least_change_taken_as_resolved": "37%"}, "dielectric constant κ": {"bar": "missed, with an error in a change of 23%, against a bar of 15% and 40% for predicting no change", "least_change_taken_as_resolved": "27%"}, "mean bond length": {"bar": "missed, with an error in a change of 2.7% among films, against a bar of 2% and 22% for predicting no change", "least_change_taken_as_resolved": "4%"}, "mean coordination number": {"bar": "missed, with an error in a change of 13% (15% among films), against a bar of 10% and 69% for predicting no change", "least_change_taken_as_resolved": "17%"}}, "failed": {"refractive index": "an error in a change of 76%, against a bar of 3.5% and 18% for predicting no change"}}, "atoms_in_the_cell": {"C": 82, "H": 62}, "density_g_per_cm3": 1.752, "youngs_modulus_gpa": 99.077, "mean_coordination": 3.415, "mean_bond_length_angstrom": 1.47, "formation_energy_ev_per_atom": 0.135, "pressure_gpa": 6.798, "bulk_modulus_gpa": 78.058, "shear_modulus_gpa": 38.448, "hse06_gap_between_levels_at_gamma_ev": 0.259, "failures": ["It gave no response to a field. Its gap in r²SCAN is under 0.25 eV, which is too narrow for a finite field."], "structure_from_the_learned_potential": {"cubic_cell_side_angstrom": 9.976, "positions_angstrom": {"C": [[3.254, 7.267, 1.574], [0.029, 4.068, 8.917], [3.213, 6.716, 0.21], [0.792, 6.527, 4.236], [4.591, 1.821, 0.321], [0.185, 7.482, 3.191], [7.303, 4.216, 9.581], [8.445, 2.77, 3.996], [3.949, 3.999, 7.328], [7.332, 1.042, 5.298], [5.825, 2.521, 9.9], [1.816, 2.92, 4.914], [3.315, 6.384, 4.897], [8.083, 8.546, 7.902], [5.075, 8.193, 9.527], [5.704, 1.472, 2.699], [8.391, 1.326, 4.301], [4.155, 7.07, 9.232], [3.621, 0.585, 2.242], [5.244, 0.695, 3.899], [7.367, 0.534, 9.303], [1.05, 8.74, 0.07], [6.05, 7.1, 3.489], [3.243, 2.798, 7.587], [5.869, 2.592, 6.804], [0.556, 5.034, 4.079], [2.058, 0.345, 8.417], [0.533, 9.697, 0.932], [5.065, 1.492, 6.908], [2.095, 8.523, 4.102], [5.276, 3.921, 6.62], [8.039, 0.108, 7.934], [2.013, 7.223, 4.871], [9.505, 7.285, 4.552], [9.761, 3.35, 1.987], [7.951, 2.966, 9.304], [2.196, 5.858, 9.829], [1.392, 3.984, 8.571], [5.221, 3.969, 5.064], [9.3, 8.375, 5.566], [0.134, 1.91, 1.704], [4.817, 6.995, 6.901], [2.927, 0.353, 7.23], [8.005, 7.024, 2.019], [6.994, 1.941, 9.427], [7.192, 2.165, 6.5], [1.982, 2.772, 8.231], [3.924, 0.187, 3.583], [8.374, 3.354, 2.668], [8.305, 3.146, 6.449], [9.549, 4.652, 5.067], [3.445, 5.166, 7.9], [9.357, 6.989, 2.057], [6.026, 3.903, 0.105], [5.793, 0.291, 6.497], [1.749, 9.049, 8.911], [0.767, 9.734, 2.295], [5.639, 7.419, 4.78], [9.332, 5.307, 8.98], [3.226, 9.311, 4.382], [0.001, 1.52, 9.083], [0.778, 4.227, 2.764], [8.3, 0.278, 0.529], [7.202, 7.653, 2.996], [4.566, 6.944, 5.534], [1.431, 1.556, 8.678], [9.743, 0.949, 0.524], [6.006, 0.551, 5.007], [9.036, 7.804, 6.955], [4.612, 1.312, 1.714], [7.997, 5.39, 9.306], [5.194, 4.713, 1.003], [8.713, 3.578, 5.087], [9.45, 0.614, 7.927], [3.743, 1.562, 7.198], [4.145, 6.423, 7.98], [1.1, 8.652, 3.154], [1.701, 4.0, 3.897], [7.256, 0.678, 6.776], [2.276, 5.077, 8.692], [9.292, 2.864, 9.065], [0.695, 1.142, 2.657]], "H": [[9.891, 6.203, 8.771], [1.097, 7.728, 0.41], [9.64, 5.203, 5.997], [0.024, 7.652, 7.445], [3.726, 9.055, 5.296], [6.113, 7.863, 9.594], [3.725, 2.477, 0.199], [2.272, 0.324, 6.343], [1.78, 7.436, 5.925], [5.423, 5.768, 0.917], [9.608, 3.892, 1.063], [1.026, 1.483, 3.611], [8.612, 6.803, 6.841], [4.533, 3.216, 4.691], [9.852, 6.462, 1.258], [7.698, 2.822, 2.004], [8.025, 4.028, 7.026], [9.203, 2.795, 6.936], [1.3, 4.868, 2.07], [6.366, 8.0, 5.335], [5.922, 4.734, 6.959], [8.256, 0.701, 3.422], [7.508, 6.403, 1.291], [5.688, 7.572, 7.164], [5.03, 8.94, 8.736], [0.093, 9.712, 7.905], [5.4, 4.408, 2.039], [6.493, 9.894, 9.467], [4.83, 8.691, 0.484], [2.147, 3.385, 5.832], [1.399, 5.65, 0.545], [3.564, 6.126, 3.872], [8.05, 4.396, 2.739], [9.343, 1.012, 4.741], [5.888, 2.518, 2.954], [2.734, 0.327, 1.697], [7.783, 0.585, 1.428], [4.387, 0.982, 9.624], [8.436, 9.18, 0.645], [0.881, 2.422, 5.149], [8.335, 8.215, 8.912], [2.563, 2.176, 4.638], [5.614, 6.253, 2.978], [7.505, 6.35, 9.321], [9.694, 1.129, 7.0], [3.049, 5.467, 5.413], [7.077, 8.183, 7.721], [4.95, 4.935, 4.68], [7.611, 8.501, 3.529], [6.645, 1.099, 2.309], [0.159, 9.077, 5.589], [4.126, 4.576, 0.843], [8.633, 6.647, 4.468], [3.526, 9.424, 7.181], [4.242, 7.185, 2.012], [2.19, 8.221, 8.368], [6.216, 3.744, 4.681], [5.428, 9.308, 6.824], [8.428, 8.947, 5.253], [2.536, 6.758, 2.209], [2.664, 4.44, 3.69], [3.012, 8.323, 1.595]]}}, "structure_relaxed_by_dft": {"cubic_cell_side_angstrom": 9.976, "positions_angstrom": {"C": [[3.203, 7.311, 1.564], [0.026, 4.074, 8.945], [3.205, 6.737, 0.207], [0.817, 6.517, 4.232], [4.566, 1.839, 0.328], [0.194, 7.478, 3.196], [7.299, 4.231, 9.616], [8.45, 2.785, 3.991], [3.947, 4.011, 7.337], [7.357, 1.033, 5.273], [5.812, 2.532, 9.925], [1.858, 2.908, 4.914], [3.356, 6.37, 4.865], [8.074, 8.54, 7.894], [5.083, 8.197, 9.536], [5.69, 1.494, 2.694], [8.417, 1.32, 4.279], [4.15, 7.08, 9.238], [3.608, 0.573, 2.248], [5.242, 0.716, 3.899], [7.345, 0.538, 9.284], [0.947, 8.685, 0.035], [6.043, 7.18, 3.457], [3.247, 2.803, 7.616], [5.882, 2.59, 6.824], [0.606, 5.023, 4.065], [2.041, 0.33, 8.453], [0.486, 9.671, 0.94], [5.071, 1.487, 6.913], [2.107, 8.527, 4.111], [5.284, 3.925, 6.64], [8.031, 0.106, 7.925], [2.043, 7.207, 4.86], [9.524, 7.277, 4.55], [9.72, 3.353, 1.984], [7.934, 2.978, 9.305], [2.177, 5.879, 9.823], [1.386, 3.977, 8.593], [5.248, 3.964, 5.076], [9.303, 8.364, 5.564], [0.096, 1.902, 1.707], [4.826, 6.988, 6.898], [2.975, 0.326, 7.313], [8.023, 7.015, 2.013], [6.969, 1.954, 9.417], [7.203, 2.168, 6.496], [1.982, 2.768, 8.246], [3.921, 0.198, 3.601], [8.342, 3.398, 2.659], [8.323, 3.153, 6.46], [9.623, 4.622, 5.089], [3.429, 5.183, 7.89], [9.374, 6.967, 2.056], [6.028, 3.919, 0.153], [5.804, 0.29, 6.474], [1.679, 9.006, 8.911], [0.781, 9.731, 2.281], [5.656, 7.459, 4.771], [9.327, 5.322, 8.988], [3.232, 9.327, 4.411], [9.96, 1.519, 9.092], [0.776, 4.209, 2.755], [8.266, 0.245, 0.512], [7.215, 7.691, 2.965], [4.602, 6.938, 5.512], [1.423, 1.535, 8.689], [9.708, 0.938, 0.53], [6.025, 0.544, 4.985], [9.033, 7.794, 6.951], [4.59, 1.307, 1.712], [7.996, 5.408, 9.323], [5.187, 4.744, 1.04], [8.747, 3.588, 5.096], [9.444, 0.616, 7.924], [3.759, 1.562, 7.233], [4.137, 6.439, 7.972], [1.115, 8.651, 3.166], [1.734, 3.976, 3.875], [7.275, 0.674, 6.753], [2.268, 5.086, 8.702], [9.282, 2.872, 9.08], [0.714, 1.154, 2.639]], "H": [[9.888, 6.214, 8.751], [0.928, 7.651, 0.331], [9.777, 5.122, 6.047], [0.02, 7.644, 7.449], [3.726, 9.073, 5.334], [6.12, 7.858, 9.628], [3.708, 2.516, 0.223], [2.356, 0.24, 6.397], [1.82, 7.407, 5.924], [5.41, 5.803, 0.938], [9.593, 3.886, 1.045], [1.085, 1.507, 3.578], [8.607, 6.79, 6.838], [4.502, 3.26, 4.705], [9.856, 6.374, 1.29], [7.636, 2.888, 2.003], [8.03, 4.046, 7.019], [9.207, 2.793, 6.969], [1.309, 4.82, 2.035], [6.413, 7.983, 5.349], [5.929, 4.747, 6.982], [8.251, 0.712, 3.391], [7.52, 6.387, 1.288], [5.681, 7.589, 7.171], [5.056, 8.939, 8.737], [0.092, 9.718, 7.921], [5.376, 4.466, 2.092], [6.464, 9.899, 9.434], [4.827, 8.71, 0.489], [2.194, 3.396, 5.822], [1.369, 5.688, 0.535], [3.603, 6.117, 3.833], [8.022, 4.443, 2.747], [9.387, 0.995, 4.676], [5.849, 2.55, 2.94], [2.723, 0.306, 1.703], [7.751, 0.516, 1.427], [4.356, 1.01, 9.617], [8.398, 9.141, 0.589], [0.921, 2.413, 5.168], [8.316, 8.197, 8.906], [2.602, 2.151, 4.647], [5.565, 6.362, 2.928], [7.494, 6.367, 9.323], [9.691, 1.124, 6.993], [3.096, 5.443, 5.376], [7.065, 8.186, 7.703], [5.059, 4.956, 4.695], [7.655, 8.522, 3.506], [6.637, 1.147, 2.292], [0.158, 9.077, 5.591], [4.116, 4.603, 0.87], [8.65, 6.633, 4.489], [3.615, 9.418, 7.314], [4.183, 7.293, 2.035], [2.117, 8.184, 8.353], [6.226, 3.663, 4.692], [5.444, 9.298, 6.797], [8.43, 8.928, 5.229], [2.495, 6.775, 2.193], [2.705, 4.393, 3.635], [2.903, 8.355, 1.55]]}}, "run_times": ["melt and quenches on learned NEPs in LAMMPS, and an anneal on PET-MAD-S 1.6, 6 runs (144 to 145 atoms): 8,722 to 12,183 s each on 4 vCPUs (AMD EPYC).", "r²SCAN+rVV10 relaxation in VASP, 6 runs (144 to 145 atoms): 412 to 613 s each on 16 vCPUs (Intel Xeon).", "r²SCAN response to a field in VASP, with no result, 3 runs: 65 to 76 s each on 16 vCPUs (AMD EPYC).", "r²SCAN+rVV10 elastic constants in VASP, 6 runs (144 to 145 atoms): 716 to 1,958 s each on 16 vCPUs (AMD EPYC, Intel Xeon).", "HSE06 levels in VASP, 4 runs (144 atoms): 123 to 613 s each on 16 vCPUs (AMD EPYC, Intel Xeon).", "r²SCAN optical spectrum in VASP, 4 runs (144 atoms): 436 to 623 s each on 16 vCPUs (AMD EPYC, Intel Xeon).", "r²SCAN response to a field in VASP (144 atoms): 1,481 s on 16 vCPUs (Intel Xeon).", "r²SCAN+rVV10 force constants in VASP (144 atoms): 812 s on 16 vCPUs (AMD EPYC)."]}